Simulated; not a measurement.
{"formula": "HfO2", "space_group": "Pnma", "property": "point defect", "of": {"defect": "Al on Hf's site"}, "method": {"name": "r²SCAN supercell at one k-point, searched from several starting structures in PBEsol, relaxed in VASP, given its energies by single points in our DFT code, corrected for its size, and set against HSE06's band edges", "program": "VASP 6.6.1 for the supercells' structures, with our DFT code for their energies, our DFT code for the band edges and the permittivity, and pydefect 0.10.1 for the correction", "known_error": "Twenty-four acceptors' levels were 0.26 eV from measured ones on average, and mostly too deep; formation energies were 0.5 eV off for Schottky and Frenkel pairs, nearly all in halides, and a like calculation of neutral oxygen vacancies was 0.8 eV off. All those tests but the oxygen vacancies' had VASP's energies for the supercells, and not our DFT code's. The cells weren't relaxed again in our DFT code, which would usually change the energies only slightly."}, "notes": ["Charges from +1 to −1 were calculated, in a supercell of 96 atoms whose images lie 10.8 Å apart. There, at one mean-value k-point, away from Γ, VASP relaxed ten defect structures with PBEsol, and then, with r²SCAN, the best at each charge that the defect held. A relaxation stops, often at its first step in the second functional, once it is predicted to gain under 4 meV more in the first or 8 meV in the second, and that gain is counted. One that runs out of steps may have up to 50 meV left. The size correction (after Kumagai and Oba) uses a static permittivity of 25 to 27 by axis.", "This Al has no valence electron left to give once the defect's charge is −1, so at +1 the further holes are on the host's atoms. Only the nearest neighbours are listed, so longer bonds may be left out. HSE06 often makes so wide a gap too narrow, by a few tenths of an eV or, in the widest, by over 2 eV, so levels may lie further from one edge or both than is given, and one just inside the true gap may be missed. The edges' error also passes into the formation energies of charged states, and of those with a shallow or localised carrier.", "The remaining notes are on the crystal's structure and ground state.", "The gap in r²SCAN is typically 20 to 30% too narrow, by our tests."], "caution": "Some of these results are doubtful; see the notes after them.", "values": {"host_band_gap_eV": 4.98, "stable_charges": [1, -1], "transition_levels": [{"charges": "+1/-1", "above_valence_band_eV": 1.41, "below_conduction_band_eV": 3.57}], "formation_energy_with_fermi_level_at_valence_band_top_eV": {"+1": null, "-1": 4.03}, "formation_energy_with_fermi_level_in_mid_gap_eV": 1.54, "growth_for_these_energies": {"favours_the_defect": "most", "chemical_potentials_from_elements_at_0_K_eV": {"Al": -6.62, "Hf": -8.86}, "in_equilibrium_with": ["O₂ gas at 1000 K and 1 bar", "solid Al₂O₃ from the Materials Project"]}}, "structure": {"cell": {"a": 5.541, "b": 3.317, "c": 6.468}, "sites": [["Hf", "4c", 0.2479, 0.25, 0.109], ["O", "4c", 0.3602, 0.25, 0.4244], ["O", "4c", 0.4775, 0.25, 0.8404]], "relaxed_in": "r²SCAN", "starting_structure": "a calculated one from the Materials Project"}, "ground_state": {"method": "r²SCAN", "program": "our DFT code", "energy_above_hull_meV_per_atom": 116, "magnetic_order": "none"}, "notes_on_the_results": {"notes": ["Aligned by the mean electrostatic potential, HSE06's valence-band top lies 0.70 eV below r²SCAN's, and its conduction-band bottom 0.35 eV above r²SCAN's, whose gap is 3.93 eV with the supercell's settings. These values leave out spin–orbit coupling, which narrows the ground state's gap by 0.05 eV. Unless it is said below, a deep level stays put while those edges move, so its depth changes by that edge's shift.", "The formation energies and levels are from single points in our DFT code with r²SCAN, at the same k-point, on the structures that VASP relaxed: the perfect cell's and the defect's at charges of +1, 0 and −1, and also as the trapped hole distorts it. The elements' energies are our DFT code's too, as the chemical potentials are. The structures, the spins, the orbitals that decide which states count and the relaxation that follows a capture are VASP's. So are r²SCAN's own gap and band edges above.", "The level (+1/−1) takes more than one electron at once (negative U), and there the charge 0 lies 0.24 eV higher with its hole self-trapped (and its self-interaction taken out).", "At a charge of −1, it has 5 O at 1.89 to 2.09 Å, where Hf had 9 O at 2.13 to 2.56 Å (of which 4 O are now 2.65 to 2.86 Å away), and lies 0.3 Å off the site. At a charge of +1, it has 5 O at 1.82 to 1.91 Å, where Hf had 9 O at 2.13 to 2.56 Å (of which 4 O are now 2.64 to 3.05 Å away), and lies 0.7 Å off the site, and one O atom has moved 1.3 Å towards the defect's site, and two O have formed a bond of 1.51 Å.", "The following capture's numbers are only for information, and aren't settled, since one of its two states is never stable. At a charge of 0 the defect can capture an electron from the conduction-band bottom, which frees 3.81 eV. The atoms then move, by 4.9 amu^½ Å in mass-weighted distance, and give 1.59 eV to phonons, so the emission peaks at 2.23 eV. Of that relaxation, 0.30 eV is the correction for the cell's size, mostly for the ions' polarisation beyond it. The motion and its forces are only those within the cell. By the forces that set off that motion, the phonons' mean energy is 50 meV, and so the Huang–Rhys factor is 32. That makes the band 0.66 eV wide at half its height in the cold, and 0.77 eV at 300 K. The two states' parabolas cross 0.78 eV up, which is the classical barrier to capture without light. Any error in HSE06's gap passes into these energies. This capture is at the level (0/−1), 1.17 eV above the valence-band top and 3.81 eV below the conduction-band bottom. That isn't among the levels above, since the state at a charge of 0 misses being stable by 0.24 eV where it comes nearest. In that state the hole traps itself. It is shared by two O, which close from 2.57 to 2.19 Å and hold 40% and 38% of its orbital.", "With the Fermi level at the valence-band top, the formation energy is 2.87 eV at a charge of 0. By these runs that charge is never stable.", "O₂ is taken as no richer than at 1000 K and 1 bar, and all else is at 0 K. With the Fermi level less than 0.95 eV below the conduction-band bottom its energy is below zero, so it would form until it had pushed the Fermi level back.", "With two or more holes, this defect may have a lower structure than the search found, since two O atoms can then bond, and not every pair was tried. So the values that this is likeliest to change aren't given, and the others are for the structures that were found.", "The remaining notes are on the crystal's structure and ground state.", "The crystal lies 116 meV per atom above another structure of this formula, a measured one (COD 1528988) in space group P2_1/c."]}, "run_times": {"this_property": ["Our DFT code, r²SCAN single point (12 atoms, 72 k-points): 4 s on 4 vCPUs (Intel Xeon 6975P-C).", "Our DFT code, HSE06 single point (12 atoms, 54 k-points): 21 s on 16 vCPUs (AMD EPYC).", "Our DFT code, r²SCAN single point with band energies (12 atoms, 250 k-points, bands at 4 k-points): 8 s on 4 vCPUs (AMD EPYC 9R45).", "Our DFT code, r²SCAN DFPT Γ-point phonons, permittivity and Born charges with their ground state (12 atoms, 72 k-points, further k-points of its own for the field's response): 21 s on 16 vCPUs (AMD EPYC).", "pydefect, finite-size charge corrections, 18 runs: 2 to 4 s each on 4 vCPUs, summing to 45 s.", "Our DFT code, r²SCAN single point, 5 runs (96 atoms, 1 k-point): from 49 s to 2.6 min (both of those: charged cell) on 4 vCPUs (Intel Xeon), summing to 8.2 min.", "Our DFT code, r²SCAN single point with band energies (12 atoms, 250 k-points, bands at 18 k-points): 10 s on 4 vCPUs (Intel Xeon).", "Its runs, timed or not, include those on the perfect crystal, and any on an element, but not those behind its hull of competing phases."]}}